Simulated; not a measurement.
{"title": "Selective deposition: the packing of a layer of SiMe₂(tBu)(NMe₂) [(tert-butyl)(dimethylamino)dimethylsilane] on bare Mo(110)", "series": [{"series": "Selective deposition: a layer of SiMe₂(tBu)(NMe₂) [(tert-butyl)(dimethylamino)dimethylsilane] on each surface", "what_changes": "the surface"}, {"series": "Selective deposition: a layer of each inhibitor on bare Mo(110)", "what_changes": "the inhibitor"}], "layer": "a layer of SiC₈H₂₀N from SiMe₂(tBu)(NMe₂), held by C–Mo and N–Mo bonds", "equation": "SiMe₂(tBu)(NMe₂) → SiC₈H₂₀N* + ½ H₂", "notation": "A star marks what is bound to the surface.", "method": {"slab": "The slab was cut from the bulk crystal, with 4 atomic layers. The lowest 2 are held at the bulk's places. Its pattern was then repeated in a wider cell. For this record DFT relaxed all but the 44 held atoms of the slab's 88 (Mo₈₈), in a periodic cell of 12.96 by 13.34 Å at 117° (1.54 nm²) that is 25 Å high.", "dft": "Plane-wave PAW DFT, with a cutoff of 510 eV (around which the plane waves fade out), a 2×2 mesh of k-points shifted from Γ by 0.5 and 0.5 of a step, Gaussian smearing of 0.2 eV and a dipole correction. Each gas is one molecule in a box, at the same cutoff. Structures were converged on r²SCAN+rVV10's own forces, nearly always to 0.04 eV/Å, and to 0.1 unless a doubt says otherwise, by our optimiser, in which a learned potential only chooses the next point. Each energy is then a single point with a search for lower electronic states, magnetic ones included. The values in optB88-vdW, rev-vdW-DF2 and RPBE are such single points on r²SCAN+rVV10's structures, and not those methods' own minima or saddles. RPBE has no dispersion term, so can put a state that dispersion binds, as it does a large adsorbed molecule, far too high.", "form": "Its form is the product of a first reaction on the clean face: scission of one of its C–H bonds. Our rule on r²SCAN+rVV10's rates picked it as the likeliest to last, of the forms that were calculated. The hydrogen that it leaves on the face is taken to go as H₂, with no barrier calculated. The fragment may well go on to lose more, which this layer leaves out.", "search": "Molecules were added one at a time, from 405 starts in all, which the potential PET-MAD (PET-MAD-S 1.6, learned from r²SCAN without spin), with D3(BJ) added, relaxed and ranked. The molecules could change their sites, and evenly spaced starts were tried too. The best were also annealed from 450 K with a second learned potential. At each listed coverage DFT took a few steps from the best few of each search, and relaxed the lowest. A lower packing may exist."}, "known_errors": ["This method's transition states missed our check against measurements: r²SCAN+rVV10 put 18 of 19, mostly of small molecules on silicon and metals, lower against the gas than experiments do, and was off by 0.38 eV on average (76% of their mean size, or 3.7 decades in a rate at 250 °C), and rev-vdW-DF2 by 0.30 eV (59%). A second check judged r²SCAN+rVV10's mean errors by pass marks that we fixed beforehand. Its measurements are mostly of small molecules, and its desorptions mostly of weakly bound ones, near 200 K. The 55 free-energy barriers to desorption from metals were 22% off, mostly too high, which passes, but is no better than guessing one value for all (rev-vdW-DF2 was 30% off, mostly too low, and misses). Without Au and Ag r²SCAN+rVV10's error is 32%, which would miss. The 31 on bare oxides and graphite were 18% off, which passes (rev-vdW-DF2 was 29% off, and misses). The 20 prefactors of desorption were 1.5 decades off, mostly too high, which only just passes, but is no better than guessing one value for all. The 16 free-energy barriers to a first reaction on metals were 26% off, mostly too low, which misses (rev-vdW-DF2 was 26% off, mostly too low, and misses). The 14 free-energy barriers to a layer's decomposition on metals were 51% off, mostly too high, which misses, and is no better than guessing one value for all (rev-vdW-DF2 was 50% off, and misses). The worst was four times too high, in a perfect layer that left its fragments no free site, and 3 more layers gave no value. The 10 chances that a precursor reacts at a collision were 4.2 decades off, too high in 8, which misses, and is no better than guessing one value for all (rev-vdW-DF2 was 4.0 decades off, too high in 8, and misses). About half of those references are our estimates from the dose that saturates a face, whereas the calculation is for its best site. The 12 chances that H₂ or CH₄ reacts at a collision with a metal were 1.6 decades off, too high in 12, which passes (rev-vdW-DF2 was 1.0 decades off, too high in 10, and passes). The 43 full layers' densities were 27% off, which misses. On metals the outcome was right for 42 of 43 molecules that react on heating, and 18 of 27 that leave whole, which misses. Another 5 of its slowest cases hadn't ended. No rate was checked for a precursor of Mo, Ru or Hf, on a native oxide, or for any precursor on a layer.", "Of 30 random early layers that were searched again, twice as hard and from another seed, 28 (nine on conductors) were compared in r²SCAN+rVV10, as the other two had since been given another form. The full layer's count changed in 10 (36%), by one molecule in seven and by two in three, so its density is rough. At the same coverage the mean energy of adding moved by 0.05 eV on average (4% of its mean size), either way. The first molecule's moved by over 0.1 eV in five, and by 0.69 eV (32%) at most.", "Every molecule takes one form, that of the first on the clean face, and counts only if it lies about as close to the face as that. Later reactions, such as further bonds to the face or cross-links, are left out, as are the barriers to adding each molecule. The cell holds a whole number of molecules, so the density comes in steps of 0.65 per nm². A real layer has disorder and gaps that so small a cell can't show.", "Energies are electronic ones, extrapolated to no smearing, with no zero-point, thermal or entropy terms and no spin–orbit coupling. They hold for this slab and coverage, and the slab's size wasn't varied for this case.", "These are calculated steps on ideal slabs, and no forecast of whether or where a film grows, even where the methods agree. A rule that we built on such steps called 22 of 50 published cases of selective deposition rightly (44%), where always saying “no selectivity” gets 25."], "doubts": ["Some of these results are doubtful; see the notes after them."], "coverages": {"about": "An energy of adding is the equation's, for each molecule that was added since the row before, and is negative where that is favourable. Heights are those of each molecule's top atom above the clean face's four highest heavy atoms. The hidden share and the widest opening (a circle's diameter) are of the molecules' van der Waals spheres, seen from straight above. The spacing is the mean distance to the nearest molecule's foot. Charges are Bader's, for each molecule's largest fragment. All but the energies are r²SCAN+rVV10's.", "in_order": [{"molecules": 0, "per_nm2": 0.0, "dipole_e_Å": 0.1, "work_function_eV": 4.76}, {"molecules": 1, "per_nm2": 0.7, "energy_of_adding_eV": {"r²SCAN+rVV10": -1.51, "rev-vdW-DF2": -1.31, "optB88-vdW": -1.31, "RPBE": 0.66}, "bonds_to_the_face": {"C–Mo": {"for_each_molecule": 2.0, "mean_Å": 2.35}, "N–Mo": {"for_each_molecule": 1.0, "mean_Å": 2.4}}, "heights_Å": [6.9], "spacing_Å": 13.0, "hidden_share": 0.31, "widest_opening_Å": 7.7, "charge_e": -0.59, "dipole_e_Å": 0.96, "work_function_eV": 3.75}, {"molecules": 2, "per_nm2": 1.3, "bonds_to_the_face": {"C–Mo": {"for_each_molecule": 2.5, "mean_Å": 2.4}, "N–Mo": {"for_each_molecule": 1.0, "mean_Å": 2.45}, "Si–Mo": {"for_each_molecule": 0.5, "mean_Å": 3.17}}, "heights_Å": [6.9, 6.9], "spacing_Å": 7.2, "hidden_share": 0.62, "widest_opening_Å": 6.8, "charge_e": -0.64, "dipole_e_Å": 1.4, "work_function_eV": 3.23}, {"molecules": 3, "per_nm2": 2.0, "is": "the full layer", "bonds_to_the_face": {"C–Mo": {"for_each_molecule": 2.7, "mean_Å": 2.4}, "N–Mo": {"for_each_molecule": 1.0, "mean_Å": 2.54}, "Si–Mo": {"for_each_molecule": 0.3, "mean_Å": 3.15}}, "heights_Å": [6.9, 6.9, 7.0], "spacing_Å": 6.6, "hidden_share": 0.92, "widest_opening_Å": 1.8, "charge_e": -0.7, "dipole_e_Å": 1.75, "work_function_eV": 2.81}, {"molecules": 4, "per_nm2": 2.6, "is": "one more than the full layer", "bonds_to_the_face": {"C–Mo": {"for_each_molecule": 2.8, "mean_Å": 2.47}, "N–Mo": {"for_each_molecule": 0.5, "mean_Å": 2.57}}, "heights_Å": [6.9, 6.9, 7.2, 7.2], "spacing_Å": 5.7, "hidden_share": 1.0, "widest_opening_Å": 0.3, "charge_e": -0.71, "dipole_e_Å": 1.77, "work_function_eV": 2.77}]}, "full_layer": {"criterion": "By our own criterion the layer is full once further molecules would each gain over 0.9 eV less than the first, on average. That is, roughly and within bounds of our own, how much more weakly a molecule could bind and still be taken up and stay at 200 °C.", "molecules": 3, "per_nm2": 2.0, "count_by_each_method_among_the_listed_coverages": {"r²SCAN+rVV10": 3, "rev-vdW-DF2": 3, "optB88-vdW": 3, "RPBE": 3}}, "values": [{"quantity": "the energy of adding the first molecule", "eV": {"r²SCAN+rVV10": -1.51, "rev-vdW-DF2": -1.31, "optB88-vdW": -1.31, "RPBE": 0.66}, "agreement": "The slab's 3 methods with dispersion agree on the sign, and span 0.20 eV, or 13% of r²SCAN+rVV10's value. RPBE, without dispersion, has the opposite sign to r²SCAN+rVV10."}, {"quantity": "the mean energy of adding a molecule, up to the full layer", "eV": {"r²SCAN+rVV10": -1.46, "rev-vdW-DF2": -1.27, "optB88-vdW": -1.36, "RPBE": 0.96}, "agreement": "The slab's 3 methods with dispersion agree on the sign, and span 0.19 eV, or 13% of r²SCAN+rVV10's value. RPBE, without dispersion, has the opposite sign to r²SCAN+rVV10."}], "notes": ["On a 3×3 mesh of k-points, r²SCAN+rVV10 moves the first molecule's energy by -0.02 eV (1%).", "On a 3×3 mesh of k-points, r²SCAN+rVV10 moves the full layer's mean energy by +0.00 eV (0%).", "optB88-vdW's values are less sure, since the program warned of the cell with 1 molecule, the cell with 2 molecules, the cell with 3 molecules, the cell with 4 molecules and the layer with a hole (density in vacuum).", "rev-vdW-DF2's values are less sure, since the program warned of the cell with 1 molecule, the cell with 2 molecules, the cell with 3 molecules, the cell with 4 molecules and the layer with a hole (density in vacuum).", "RPBE's values are less sure, since the program warned of the cell with 1 molecule, the cell with 2 molecules, the cell with 3 molecules, the cell with 4 molecules and the layer with a hole (density in vacuum)."], "structure": {"about": "The full layer as r²SCAN+rVV10 relaxed it, in Å, without the hydrogens on carbon. The vacuum lies along +z.", "cell_in_the_plane": [[12.96, 0.0], [-6.1, 11.86]], "molecules": ["Si 3.86 -0.56 15.71; C 5.41 0.48 15.81; C 3.79 -2.03 14.57; C 4.95 -1.91 17.87; C 3.62 -1.22 17.51; C 2.51 -2.28 17.61; C 3.35 -0.13 18.55; C 1.20 0.12 15.56; N 2.55 0.57 15.16; C 2.71 1.95 15.67", "Si 10.45 4.36 15.66; C 10.82 6.19 15.86; C 11.41 3.36 14.39; C 10.03 4.12 18.53; C 10.92 3.62 17.39; C 12.36 4.11 17.66; C 10.95 2.09 17.42; C 8.12 2.87 15.67; N 8.69 4.17 15.24; C 7.85 5.23 15.86", "Si 3.97 9.31 15.85; C 2.73 10.64 16.27; C 5.00 9.89 14.41; C 4.10 8.38 18.54; C 4.99 8.94 17.42; C 5.55 10.30 17.88; C 6.17 7.99 17.18; C 3.60 6.56 15.50; N 3.06 7.89 15.25; C 1.62 7.87 15.56"], "atoms_of_the_face_that_they_are_bonded_to": "Mo 4.22 11.29 12.62; Mo 3.80 8.63 12.83; Mo -1.18 10.29 12.66; Mo -1.87 4.82 12.62; Mo 2.66 0.58 12.69; Mo -3.80 9.65 12.63; Mo 8.41 4.30 12.75; Mo 0.36 2.78 12.60; Mo 6.46 9.15 12.64; Mo 10.65 2.10 12.59"}, "notes_on_the_results": {"doubts": ["The program warned of the cell with 1 molecule (density in vacuum).", "The program warned of the cell with 2 molecules (density in vacuum).", "The program warned of the cell with 3 molecules (density in vacuum).", "The program warned of the cell with 4 molecules (density in vacuum).", "The program warned of the layer with a hole (density in vacuum)."]}, "run_times": ["search for a layer's packing with the learned potential PET-MAD and D3(BJ), 5 runs (118 to 238 atoms): 313 to 1,138 s each on 32 vCPUs (AMD EPYC).", "r²SCAN+rVV10 relaxation, with the learned potential PET-MAD choosing the steps, 3 runs (88 to 148 atoms): 90 to 180 s each on 16 vCPUs (AMD EPYC).", "r²SCAN+rVV10 single point, with a search for lower electronic states, 8 runs (88 to 208 atoms): 691 to 1,577 s each on 16 vCPUs (AMD EPYC, Intel Xeon).", "anneals by molecular dynamics, and relaxations with a learned potential, and not DFT, 4 runs (118 to 208 atoms): 85 to 95 s each on one shared H100.", "r²SCAN+rVV10 start of a relaxation, with the learned potential PET-MAD choosing the steps, 20 runs (118 to 208 atoms): 130 to 391 s each on 16 vCPUs (AMD EPYC, Intel Xeon).", "r²SCAN+rVV10 relaxation of a molecule in the DFT code, with the learned potential PET-MAD choosing the steps, 2 runs (2 to 31 atoms): 13 to 55 s each on 8 vCPUs (AMD EPYC).", "r²SCAN+rVV10 single point of a molecule in the DFT code, with a search for lower electronic states, 2 runs (2 to 31 atoms): 14 to 62 s each on 8 vCPUs (AMD EPYC).", "search for a layer's weakest molecule with the learned potential PET-MAD and D3(BJ) (178 atoms): 30 s on 16 vCPUs (Intel Xeon).", "rev-vdW-DF2 single point, with a search for lower electronic states, 6 runs (88 to 208 atoms): 363 to 1,227 s each on 16 vCPUs (AMD EPYC, Intel Xeon).", "optB88-vdW single point, with a search for lower electronic states, 6 runs (88 to 208 atoms): 452 to 1,183 s each on 16 vCPUs (AMD EPYC, Intel Xeon).", "RPBE single point, with a search for lower electronic states, 6 runs (88 to 208 atoms): 383 to 1,293 s each on 16 vCPUs (AMD EPYC, Intel Xeon).", "rev-vdW-DF2 single point of a molecule in the DFT code, with a search for lower electronic states, 2 runs (2 to 31 atoms): 14 to 37 s each on 8 vCPUs (AMD EPYC).", "optB88-vdW single point of a molecule in the DFT code, with a search for lower electronic states, 2 runs (2 to 31 atoms): 14 to 38 s each on 8 vCPUs (AMD EPYC).", "RPBE single point of a molecule in the DFT code, with a search for lower electronic states, 2 runs (2 to 31 atoms): 7 to 22 s each on 8 vCPUs (AMD EPYC).", "r²SCAN+rVV10 single point, with a search for lower electronic states, 2 runs (118 to 178 atoms): 530 to 671 s each on 32 vCPUs (AMD EPYC)."]}